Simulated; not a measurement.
{"formula": "LaAgTa2O7", "space_group": "I-4m2", "property": "relaxed structure and formation energy", "method": {"name": "r²SCAN", "program": "dft", "known_error": "On oxides and halides in our tests, it missed measured formation enthalpies by 0.07 eV per atom and volumes by 1% on average. Its competing phases and elements may have used any of our builds. Put on one zero, their energies agreed within 0.13 meV per atom in nine of ten, but about one magnetic run in fifty ended in another state."}, "notes": ["A learned potential took the relaxation's first steps, and DFT finished it. No distortion of lower symmetry was looked for, except any that an order of spins or orbitals brings, so the crystal may be unstable against one.", "The values with spin–orbit coupling rest on a further run, with no atom moved. All the others leave it out.", "The hull is built from a list of measured and predicted phases of these elements, in the same method. Most of those were relaxed by a learned potential and then loosely by DFT, which in a few left the potential's cell as it was.", "In our tests the cohesive energies of 22 transition metals missed by 0.4 eV per atom on average, and a compound carries its elements' errors in proportion.", "A label such as O1 counts that element's sites, in the structure's order.", "Our list of phases has no other structure of this formula, so none was compared.", "The relaxed crystal is itself among the listed phases, one from the Materials Project.", "r²SCAN puts Cu's and Ag's filled d levels too high, so such a compound's gap is typically 0.8 to 1.5 eV too narrow, and can close.", "With spin–orbit coupling a gap in r²SCAN is usually too narrow, so it needn't be nearer the real one than the gap without."], "structure": {"cell": {"a": 3.886, "c": 21.496}, "sites": [["Ag", "2a", 0, 0, 0], ["La", "2c", 0, 0.5, 0.25], ["Ta", "4f", 0, 0.5, 0.6446], ["O", "2d", 0, 0.5, 0.75], ["O", "4e", 0, 0, 0.1637], ["O", "4e", 0, 0, 0.3352], ["O", "4f", 0, 0.5, 0.5613]], "relaxed_in": "r²SCAN", "before_relaxation": {"source": "a calculated one from the Materials Project", "space_group": "I-4m2", "cell": {"a": 3.91, "c": 21.888}, "sites": [["Ag", "2a", 0, 0, 0], ["La", "2c", 0, 0.5, 0.25], ["Ta", "4f", 0, 0.5, 0.6458], ["O", "2d", 0, 0.5, 0.75], ["O", "4e", 0, 0, 0.1651], ["O", "4e", 0, 0, 0.3342], ["O", "4f", 0, 0.5, 0.5629]]}}, "values": {"formation_energy_eV_per_atom": -2.883, "energy_above_hull_meV_per_atom": 57, "cohesive_energy_eV_per_atom": 6.76, "band_gap_eV": 1.87, "gap_is_direct": true, "least_direct_gap_eV": 1.87, "density_g_per_cm3": 7.37, "volume_Å3_per_atom": 14.75, "magnetic_order": "none", "formation_energy_with_spin_orbit_eV_per_atom": -2.879, "band_gap_with_spin_orbit_eV": 1.68, "least_direct_gap_with_spin_orbit_eV": 1.69, "dimensions_of_bonding": 3, "is_polar": false, "nearest_neighbours_Å": {"Ta–O": 1.79, "Ag–O": 2.35, "La–O": 2.67}, "neighbours": {"Ag": "4 O at 2.35 Å [AgO₄ tetrahedron]", "La": "12 O (4 at 2.67, 4 at 2.69 and 4 at 2.75 Å) [LaO₁₂ cuboctahedron]", "Ta": "6 O (1 at 1.79, 4 at 1.99 and 1 at 2.27 Å) [TaO₆ octahedron, uneven bonds, angles 77 to 103°]", "O1": "2 Ta at 2.27 Å (180° apart) and 4 La at 2.75 Å", "O2 and O3": "2 Ta at 1.99 Å (155 to 156° apart) and 2 La at 2.67 to 2.69 Å", "O4": "1 Ta at 1.79 Å and 2 Ag at 2.35 Å"}, "shortest_distances_of_other_pairs_Å": {"La–Ta": 3.56, "Ag–Ta": 3.66, "Ag–Ag": 3.89, "La–La": 3.89, "Ta–Ta": 3.89}, "lowest_mixture_of_other_formulas": [{"formula": "LaTa3O9", "space_group": "P2_1/m", "share_of_atoms": 0.591, "formation_energy_eV_per_atom": -3.315, "structure_is_by_analogy": true}, {"formula": "LaTaO4", "space_group": "P2_1/c", "share_of_atoms": 0.273, "formation_energy_eV_per_atom": -3.521, "structure_is_from": "the Materials Project"}, {"formula": "Ag2O", "space_group": "Pn-3m", "share_of_atoms": 0.136, "formation_energy_eV_per_atom": -0.148, "structure_is_from": "the Materials Project"}], "energy_above_that_mixture_meV_per_atom": 57}, "notes_on_the_results": {"notes": ["Through its 4 O, Ag shares corners with 4 Ag (Ag–O–Ag 112°) and 4 Ta. Through its 12 O, La shares faces with 4 La and 8 Ta, and corners with 4 La. Through its 6 O, Ta shares faces with 4 La, and corners with 2 Ag and 5 Ta (Ta–O–Ta 155 to 180°).", "The formation energy is relative to fcc Ag, double hcp La, bcc Ta and O₂ molecules.", "No moments survive from a start with parallel spins.", "The band gap is direct, at Γ. The conduction bands are as low at the zone-boundary point k = (0, 0, 1), to within 0.01 eV. Here k is in the reciprocal axes of the conventional cell."]}, "run_times": {"relaxation_and_ground_state": ["The learned potential PET-MAD, first guess at the structure, which DFT may not use (11 atoms): 12 s on 4 vCPUs (AMD EPYC).", "r²SCAN single point, 3 runs (11 atoms): from 6 s (49 k-points) to 14 s (256 k-points) on 4 vCPUs (AMD EPYC), summing to 33 s.", "r²SCAN relaxation (11 atoms, 72 k-points, 6 steps): 16 s on 4 vCPUs (AMD EPYC).", "r²SCAN single point with band energies, 2 runs (11 atoms, 72 k-points): 9 s (bands at 6 k-points) and 15 s (bands at 56 k-points) on 4 vCPUs (AMD EPYC).", "r²SCAN+SOC single point with band energies (11 atoms, 49 k-points, bands at 9 k-points): 17 s on 4 vCPUs (AMD EPYC).", "r²SCAN+SOC single point with band energies (11 atoms, 49 k-points, with a search for the band edges over many further k-points): 15 s on 16 vCPUs (AMD EPYC).", "Together these used 11 vCPU-minutes."]}}